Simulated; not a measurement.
{"formula": "NaF", "space_group": "Fm-3m", "property": "the electronic and static permittivities, Born charges and optical vibrations at Γ", "method": {"name": "the dielectric response, starting from the crystal as relaxed in BLYP", "program": "our DFT code", "run_in": "BLYP", "as_run": ["Our DFT code calculated the response to a field and the vibrations at Γ by perturbation theory in BLYP, for the relaxed crystal."], "by_quantity": ["birefringence: BLYP, of the electrons alone, at long wavelengths; in size", "refractive index: BLYP, of the electrons alone, at long wavelengths"], "in_general": "Perturbation theory gives the electronic permittivity and, except in most magnets, the Born charges. Where it can't take the ground state's functional, another stands in. Harmonic vibrations give the ions' part. Against measurements, r²SCAN's electronic permittivity was typically 5% off (HSE06's 2%), at worst 31% high or 66% low, and the top frequency 3%. Across 120 crystals, r²SCAN's static permittivity was typically 4% off below 20, and 21% above. Our DFT code gives the electrons' response and force constants. A repeat uses VASP. Our own scripts take slopes where runs give only forces or Berry phases, impose symmetry and sum rules, find the modes, and apply Gonze and Lee's formulas."}, "notes": ["Our DFT code calculated the response to a field and the vibrations at Γ by perturbation theory in BLYP, for the relaxed crystal."], "values": {"electronic_permittivity": 1.84, "static_permittivity": 5.7, "refractive_index": 1.358, "birefringence": 0, "lowest_optical_vibration_at_Γ_in_cm⁻¹": 221, "highest_vibration_at_Γ_without_the_longitudinal_shift_in_cm⁻¹": 221, "highest_vibration_at_Γ_with_the_longitudinal_shift_in_cm⁻¹": 388}, "structure": {"cell": {"a": 4.714}, "sites": [["Na", "4a", 0, 0, 0], ["F", "4b", 0.5, 0.5, 0.5]], "relaxed_in": "BLYP", "starting_structure": "a measured one from the Crystallography Open Database"}, "notes_on_the_results": {"notes": ["Electronic permittivity ε∞, with the ions held: 1.84. Well below the gap and above the vibrations, the mean gives a refractive index of 1.358.", "Born charges in e, as means over directions: Na +1.02, F −1.02.", "Static permittivity, with the ions free and the cell held: 5.67. The ions' part comes from the vibration at 221 cm⁻¹, whose kinetic energy is 55% F and 45% Na.", "Optical vibrations at Γ, without the longitudinal shift, in cm⁻¹: 221* (×3). Those marked * are infrared-active. With the field that a long polar wave brings, the highest frequency in any direction is 388 cm⁻¹."]}, "run_times": {"this_calculation": ["Our DFT code, BLYP DFPT Γ-point phonons, permittivity and Born charges with their ground state (2 atoms, 7×7×7 k-mesh): 2 s on 4 vCPUs (Intel Xeon)."]}}